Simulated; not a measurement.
{"formula": "In2NpO6", "space_group": "P4_2/mnm", "property": "effective masses", "method": {"name": "r²SCAN without spin–orbit coupling or phonons, as the bare bands' conductivity masses, averaged over each edge's carriers at 300 K", "program": "The DFT code and BoltzTraP2 26.3.1"}, "notes": ["A carrier's mass is the harmonic mean over directions.", "The distance to the next band is the least at one k-point, among the states within 0.1 eV of the edge.", "The masses are averaged over magnetic domains.", "The moments are held in their order, which a real crystal may have lost at 300 K. Another order, even of nearly the same energy, can halve or double a heavy mass.", "Values are capped at 50 mₑ. A heavier mass is only rough, and the interpolation's noise can make it far too light.", "In reality an actinide's 5f bands are much changed by spin–orbit coupling and by correlation, which are left out, so the figures for any edge that is made of them are only a rough guide.", "The remaining notes are on the crystal's structure and ground state.", "A partly filled 5f shell has several states in r²SCAN, and a calculation can end in one that is up to 0.1 eV per atom above the lowest, with another gap and another ranking of the magnetic orders.", "The ground state's moments on neptunium are the spins alone, without the orbital moments that spin–orbit coupling brings. The real moments on neptunium, and their order, may be quite different, or they may vanish.", "r²SCAN puts the filled 5f levels of neptunium too high and the empty ones too low, so the real gap may be much wider than r²SCAN's, as it was by 1.5 to 2 eV in our tests of three dioxides.", "With spin–orbit coupling a gap in r²SCAN is usually too narrow, so it needn't be nearer the real one than the gap without.", "r²SCAN can choose the wrong magnetic order, or give one to a crystal that really has none."], "caution": "Some of these results are doubtful; see the notes after them.", "values": {"electron_mass_mₑ": 2.9, "electron_masses_by_direction_mₑ": {"in the ab plane": 2.5, "along c": 4.2}, "electron_density_of_states_mass_mₑ": 2.6, "effective_density_of_conduction_states_at_300_K_per_cm3": 1.1e+20, "distance_to_the_next_conduction_band_of_its_spin_eV": 0.03, "hole_mass_mₑ": "over 50", "hole_masses_by_direction_mₑ": {"in the ab plane": "over 50", "along c": "over 50"}, "hole_density_of_states_mass_mₑ": 33, "effective_density_of_valence_states_at_300_K_per_cm3": 4.8e+21, "distance_to_the_next_valence_band_of_its_spin_eV": 0.0}, "structure": {"cell": {"a": 4.933, "c": 9.895}, "sites": [["In", "4e", 0, 0, 0.3341], ["Np", "2a", 0, 0, 0], ["O", "4f", 0.2968, 0.2968, 0], ["O", "8j", 0.307, 0.307, 0.3402]], "relaxed_in": "r²SCAN", "starting_structure": "a calculated one from the Alexandria database"}, "ground_state": {"method": "r²SCAN", "program": "dft", "energy_above_hull_meV_per_atom": 4, "magnetic_order": "antiferromagnetic"}, "notes_on_the_results": {"notes": ["Holes: 170 mₑ in the ab plane and 5200 along c, with a harmonic mean of 260. Their density-of-states mass, with all bands and valleys, is 33.3 mₑ. Two bands of one spin meet at the edge, to within 5 meV.", "The gap of these bands, 1.82 eV, is well under HSE06's, 3.36, so their edges may be other states than the real ones, or have other shapes.", "The magnetic cell is twice as large as the crystal's primitive cell. That folds the bands, so the next band can be the same one, brought from another wavevector.", "The remaining notes are on the crystal's structure and ground state.", "The ground state's band edges weren't searched for again with spin–orbit coupling, so its gap with that may be too wide."], "on_the_method": {"known_error": "We have no test on magnets or on bands as narrow as its holes', whose masses depend strongly on the functional, and whose real carriers often hop as small polarons."}}, "run_times": {"this_property": ["r²SCAN single point with band energies, 7 runs (36 atoms, 96 k-points, spin-polarised): from 2.7 min to 10 min (both of those: bands at 160 k-points) on 16 vCPUs, summing to 44 min.", "BoltzTraP2, band interpolation and Boltzmann transport (36 atoms, 26 bands, 165 irreducible k-points): 6 s on 4 vCPUs (AMD EPYC).", "Together these used 12 vCPU-hours."]}}